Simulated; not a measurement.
{"formula": "Sc6TeO12", "space_group": "R-3", "property": "lattice thermal conductivity", "of": {"temperature_K": 600}, "method": {"name": "the phonons' Boltzmann equation with three-phonon, four-phonon and isotope scattering, and wave-like tunnelling between branches, on forces from r²SCAN", "program": "The DFT code, phono3py 4.13 and FourPhonon 1.3, with our own scripts for the force constants", "known_error": "In our test of r²SCAN near 300 K on 7 crystals with such strongly damped phonons, it was typically a factor of 1.4 from the measured value, and mostly too low."}, "notes": ["The crystal is taken as perfectly ordered, and any mixing of its elements on one kind of site, as in a solid solution, would usually lower the conductivity, and greatly if their masses differ widely.", "The conductivity is a mean over directions, for the perfect lattice as it is at 0 K, whether or not that survives to this temperature.", "The force constants were fitted to the forces in 74 randomly displaced supercells, with Born charges found by perturbation theory with r²SCAN.", "The strongest bonds set the cubic forces' share, which says little of a loosely held atom.", "The carriers' medians are weighted by the heat that each mode carries, and that of the free path needn't be the product of the other two. These medians follow whichever modes still carry the heat, so more scattering can raise them.", "Branches are counted from the lowest at each wavevector.", "The phonons' mesh has 375 wavevectors, and a listed mode's share of the heat is that of all its equivalent wavevectors together. The modes nearest Γ also stand for the longer waves that the mesh misses, so their shares, and those of the lowest frequencies, depend on the mesh. The four-phonon rates are sampled at random, so the lifetime and share of a mode that is scattered mostly that way can be far off.", "Tunnelling between branches is in the conductivity, and is left out of the shares of the heat and of the medians.", "The grains' walls are taken to scatter every phonon. The values by axis within one grain have the bulk crystal's tunnelling.", "An element's sites are numbered in the order in which the structure lists them.", "Wavevectors q are in the reciprocal axes of the conventional cell. After ≡ comes the shortest equivalent one.", "The values leave out spin–orbit coupling.", "The remaining notes are on the crystal's structure and ground state.", "The gap in r²SCAN is typically 20 to 30% too narrow, by our tests."], "caution": "Some of these results are doubtful; see the notes after them.", "values": {"conductivity_W_per_m_K": 4.1, "conductivity_by_axis_W_per_m_K": {"a": 3.8, "b": 3.8, "c": 4.6}, "isotopically_pure_conductivity_W_per_m_K": 4.1, "conductivity_in_100_nm_grains_W_per_m_K": 3.3, "conductivity_by_axis_within_one_100_nm_grain_W_per_m_K": {"a": 3.1, "b": 3.1, "c": 3.7}, "frequency_below_which_heat_is_carried_in_100_nm_grains_cm-1": {"50%": 92, "90%": 331}, "percent_of_heat_by_the_lowest_three_branches_in_100_nm_grains": 72, "lattice_thermal_diffusivity_mm2_per_s": 1.2, "isochoric_heat_capacity_MJ_per_m3_K": 3.35, "heat_carriers": {"median_free_path_nm": 25, "median_speed_km_per_s": 4.4, "median_lifetime_ps": 4.5, "percent_of_heat_capacity_that_carries_half_the_heat": 0.39}, "frequency_below_which_heat_is_carried_cm-1": {"50%": 77, "90%": 280}, "percent_of_heat_by_frequency_cm-1": {"0 to 50": 25, "50 to 100": 42, "100 to 150": 14, "150 to 200": 4, "200 to 250": 3, "250 to 300": 3, "300 to 350": 2, "350 to 400": 2, "400 to 450": 2, "over 450": 3}, "percent_of_heat_by_branch": {"1": 20, "2": 37, "3": 22, "4": 1, "5": 1, "6": 1, "7 to 57": 17}, "modes_that_carry_the_most_heat": [{"branch": 2, "at": "q = (1/5, 0, 0)", "equivalent_wavevectors": 6, "frequency_cm-1": 40, "speed_km_per_s": 4.9, "lifetime_ps": 23, "percent_of_heat": 10.5}, {"branch": 3, "at": "q = (1/5, 0, 0)", "equivalent_wavevectors": 6, "frequency_cm-1": 64, "speed_km_per_s": 7.3, "lifetime_ps": 6.6, "percent_of_heat": 6.6}, {"branch": 2, "at": "q = (1/5, 0, 1/5)", "equivalent_wavevectors": 6, "frequency_cm-1": 54, "speed_km_per_s": 4.8, "lifetime_ps": 13, "percent_of_heat": 4.5}, {"branch": 3, "at": "q = (0, 1/5, 1/5)", "equivalent_wavevectors": 6, "frequency_cm-1": 93, "speed_km_per_s": 7.8, "lifetime_ps": 4.7, "percent_of_heat": 4.4}, {"branch": 1, "at": "q = (0, 0, 1/5)", "equivalent_wavevectors": 2, "frequency_cm-1": 36, "speed_km_per_s": 4.7, "lifetime_ps": 23, "percent_of_heat": 3.2}, {"branch": 2, "at": "q = (0, 0, 1/5)", "equivalent_wavevectors": 2, "frequency_cm-1": 36, "speed_km_per_s": 4.7, "lifetime_ps": 23, "percent_of_heat": 3.2}, {"branch": 1, "at": "q = (1/5, 0, 0)", "equivalent_wavevectors": 6, "frequency_cm-1": 32, "speed_km_per_s": 4.0, "lifetime_ps": 10, "percent_of_heat": 3.1}, {"branch": 3, "at": "q = (1/5, 0, 1/5)", "equivalent_wavevectors": 6, "frequency_cm-1": 87, "speed_km_per_s": 7.2, "lifetime_ps": 3.8, "percent_of_heat": 3.1}], "heat_capacity_weighted_anharmonic_linewidth_percent_of_frequency": 4.2, "cubic_forces_at_classical_thermal_displacements_percent_of_harmonic": 19, "four_phonon_percent_of_heat_carrying_phonons_scattering": 18, "tunnelling_percent_of_conductivity": 26}, "structure": {"cell": {"a": 9.253, "c": 8.734}, "sites": [["Sc", "18f", 0.0342, 0.2491, 0.64], ["Te", "3a", 0, 0, 0], ["O", "18f", 0.0252, 0.2182, 0.3959], ["O", "18f", 0.0286, 0.1881, 0.8821]], "relaxed_in": "r²SCAN", "starting_structure": "a calculated one from the Materials Cloud three-dimensional crystals database, as copied in the data set Massive Atomic Diversity"}, "ground_state": {"method": "r²SCAN", "program": "dft", "energy_above_hull_meV_per_atom": 0, "magnetic_order": "none"}, "notes_on_the_results": {"notes": ["The conductivity would be 18% higher without four-phonon scattering, and unchanged in the relaxation-time approximation.", "Our own correction for the longest sound waves, which phono3py's mesh samples poorly, gives 14% of the conductivity.", "Tunnelling isn't calculated again for the mean values without four-phonon scattering, with one isotope of each element and in grains, but is held at 1.0 W/(m K).", "By the fitted force constants, the lowest optical mode at Γ is 154 cm⁻¹, with 71% of its kinetic energy on Sc and 29% on O (23% on O2); and the lowest mode of the waves that double the cell, at q = (0, 1/2, 1) ≡ (1/2, 1/2, 0), is 81 cm⁻¹, moving the atoms mostly perpendicular to c, with 57% of its kinetic energy on Sc and 43% on O (27% on O2 and 16% on O1).", "At 600 K its phonons are strongly damped. Heat then also shifts their frequencies, which is left out, and can change the value by a third or more.", "A separate calculation of its harmonic spectrum, by frozen waves, found no imaginary mode at its own wavevectors."]}, "run_times": {"this_property": ["Drawing of randomly displaced supercells: 2 s on 4 vCPUs (Intel Xeon).", "r²SCAN single point, 66 runs: from 8 s (76 atoms, 4 k-points) to 29 s (95 atoms, 9 k-points) on 16 vCPUs (AMD EPYC), summing to 16 min.", "r²SCAN single point, 12 runs: from 15 s to 20 s (both of those: 57 atoms, 4 k-points) on 4 vCPUs (AMD EPYC), summing to 3.6 min.", "r²SCAN DFPT permittivity and Born charges with their ground state (19 atoms, 54 k-points, further k-points of its own for the field's response): 12 s on 16 vCPUs (AMD EPYC).", "phono3py and FourPhonon, phonon Boltzmann transport with three-phonon scattering and randomly sampled four-phonon processes, after a fit of force constants to given forces (19 atoms, 375 three-phonon q-points): 3.0 min on 16 vCPUs (Intel Xeon).", "Together these used 5.3 vCPU-hours."]}}